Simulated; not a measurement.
{"series": "Interstitial C at the interface, for amorphous SiO₂ between electrodes, by the electrode", "what_changes": "the electrode", "about": "These values are gathered from the members' own records, and the series may have further members that aren't given here. A pair of members is compared in the methods that have both. The methods disagree on it if two put it in opposite orders, each by more than any stated margin, and it's otherwise too close to tell if one is within that margin. Signs are counted likewise. A percentage is null where the mean size is within the margin. Agreement between methods doesn't show that they're right.", "quantities": [{"quantity": "the formation energy at the electrode's Fermi level, with atoms from their elements, in eV"}, {"quantity": "the shift of the electron barrier at the nearer interface, scaled in proportion to 10¹⁴ defects per cm², in eV", "methods_and_checks": ["Plane-wave PAW DFT, with waves that fade out about a cutoff of 510 eV and end at 561, a shifted 2×2×1 k-mesh and 0.2 eV of Gaussian smearing, extrapolated to none. The meta-GGA r²SCAN relaxed all the atoms, and so did the screened hybrid HSE06 for a defect that was put over 3.5 Å into the oxide. The other values, with the meta-GGA LAK's and the GGA PBEsol's, are single points on r²SCAN's structures. Each functional's last run had a search for lower electronic states, and a free spin unless a note says otherwise. A hybrid gives the oxide the widest gap of these, and is the least suited to the metal. Against 10 measured barriers for electrons, in stacks with stoichiometric interfaces, HSE06 was 1.34 eV off on average (42% of their size), mostly too low. That failed our check, as it did no better between like cases than predicting no change. Against 8 measured barriers for electrons, in stacks with oxidised interfaces, HSE06 was 0.80 eV off on average (25% of their size), mostly too low. That failed our check, as it did no better between like cases than predicting no change. A defect's shift of the barrier had the measured sign in 9 of 9 cases in HSE06, as a median over sites, though 7 of those medians were under 0.1 eV. No formation energy or size of a shift was checked. The members also differ in their sites' own bonding. Each stack has its own density, of 6 to 11 × 10¹³ defects per cm², and no energy is corrected to a lone defect."], "members": [{"member": "Mo(110) with 1.8 more O per nm², in the electrode's outer plane at interface 1", "LAK": -0.11, "PBEsol": -0.11}, {"member": "Ru(0001) with 1.1 more O per nm², 1.0 Å from the electrode's outer plane at interface 1", "note": "With a free spin HSE06 makes a false magnet of this electrode (0.32 μB on its average atom), so its values here have no spin.", "LAK": 0.1, "PBEsol": 0.07}], "agreement": {"margin": 0.02, "all methods": {"on_each_member's_sign": {"agree": 2, "disagree": 0}, "on_each_pair's_order": {"agree": 1, "disagree": 0}}}}]}